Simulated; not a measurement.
{"formula": "YScHf2N4", "space_group": "Imma", "property": "optical response and colour of a metal", "method": {"name": "r²SCAN", "program": "dft", "known_error": "In our tests on 21 metals, its reflectance near 633 nm missed the measured one by 4 percentage points in the median, but by 19 to 28 in copper, TiN and AuAl₂, and in an earlier test by 38 in VN."}, "notes": ["The spectrum is that of independent particles, without local fields or spin–orbit coupling. The free electrons' damping isn't calculated, but taken as 0.1 eV. The transitions between bands are smeared by 0.1 eV, and their lifetimes, which would smooth peaks and dips, are left out.", "A reflectance is a flat surface's at normal incidence, and the colour is that of its mirror reflection in daylight. They and ε are means over polarisations. The film is free-standing and has that mean ε, and the sunlight is AM1.5G. The sphere is far smaller than the wavelength, and a value for a range is a mean over photon energy. The dip is the lowest clear local minimum from 390 to 750 nm, and its place is only rough.", "The lowest plasmon is taken as the first energy at which ε₁ rises through zero with an ε₂ under 2, or under 5 if that zero is sharp. The strongest peak of energy loss can lie far higher."], "structure": {"cell": {"a": 6.496, "b": 6.529, "c": 9.21}, "sites": [["Y", "4c", 0.25, 0.25, 0.25], ["Sc", "4a", 0, 0, 0], ["Hf", "4b", 0, 0, 0.5], ["Hf", "4d", 0.25, 0.25, 0.75], ["N", "8h", 0, 0.0155, 0.7472], ["N", "8i", 0.245, 0.25, 0.5075]], "relaxed_in": "r²SCAN", "starting_structure": "a calculated one from the Alexandria database"}, "values": {"unscreened_plasma_energy_of_free_electrons_eV": 6.05, "least_unscreened_plasma_energy_over_polarisations_eV": 5.9, "polarisation_of_plasmon_and_onset": "none, as they are those of the mean ε", "lowest_plasmon_eV": 2.5, "interband_onset_eV": null, "width_of_clear_window_above_plasmon_eV": 0.52, "reflectance_percent": {"450 nm": 3, "550 nm": 75, "633 nm": 89, "650 nm": 90}, "permittivity_at_633_nm": {"ε1": -5.2, "ε2": 0.86}, "dip_in_reflectance": {"wavelength_nm": 470, "reflectance_percent": 1}, "interband_ε2": {"0.5 eV": 13, "0.75 eV": 4.2, "1 eV": 2.0, "1.25 eV": 1.1, "1.5 eV": 0.71, "2 eV": 0.36, "3 eV": 0.88, "5 eV": 4.3}, "plasmonic_quality_−ε1/ε2_at_633_nm": 6.0, "colour_CIELAB": {"L*": 87, "a*": -2, "b*": 97, "C*": 97}, "sunlight_absorbed_by_an_opaque_piece_percent": 26, "daylight_through_a_10_nm_film_percent": 90, "width_of_hyperbolic_range_eV": 0.0, "absorption_of_a_small_sphere_in_water_um2_per_um3": {"400 to 700 nm": 45, "700 to 1350 nm": 2.4}, "mean_interband_ε2_from_800_to_2500_nm": 3.1}, "ground_state": {"method": "r²SCAN", "program": "dft", "energy_above_hull_meV_per_atom": 26, "magnetic_order": "none"}, "notes_on_the_results": {"notes": ["The free electrons' plasma energy is 6.05 eV (5.9 along a, 6.2 along b and 6.1 along c). With the transitions between bands, the lowest plasmon lies at 2.50 eV, where the mean ε₁ rises through zero and ε₂, with the free electrons' part, is 0.46. By axis, the lowest plasmons are: 2.50 eV along a, 2.50 eV along b and 2.49 eV along c.", "The mean ε₂ of the transitions between bands is already over 1 at 0.3 eV, the lowest energy that is looked at, so no onset is given. But it falls under 1 higher up. Counting only energies below 5 eV, it stays there longest from 1.32 eV, and that stretch ends at 3.02 eV. It stays under 1 from the plasmon up to 3.02 eV, which is a clear window of 0.52 eV.", "At 633 nm, depending on the polarisation, it reflects 87% along a, 90% along b and 89% along c, a contrast of 2 points by the unrounded values.", "Between 0.5 and 5 eV, a small sphere of it in water absorbs with its most prominent peak at 2.10 eV, where its cross-section for each volume is 312 μm² per μm³ and ε is −3.5 + 0.67i. The sphere's plasmon needs ε₁ near −3.5 and a small ε₂."]}, "run_times": {"this_property": ["r²SCAN single point with independent-particle optics (16 atoms, 300 k-points, 150-point k-mesh for the optics, 199 bands, k·p interpolation between the k-points): 3.0 min on 4 vCPUs (AMD EPYC)."]}}